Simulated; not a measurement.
{"formula": "Li5NIBr", "space_group": "Imm2", "property": "band gap", "method": {"name": "HSE06, without phonons or spin–orbit coupling, but for the values that name the coupling", "program": "dft", "known_error": "In our tests on 150 semiconductors to which it gave 1 to 4 eV, HSE06 missed the measured gap by 0.3 eV on average, and was up to about 1 eV too narrow in ionic ones."}, "notes": ["HSE06's band edges were sought on its k-mesh, at points where the ground state's bands lie at or near their edges, and where its own levels pointed to a narrower gap. So a place that symmetry doesn't fix is usually taken from those bands, and is only rough.", "The change that spin–orbit coupling makes to the gap is from HSE06 made self-consistent with it.", "Coordinates of k are in the reciprocal axes of the conventional cell."], "structure": {"cell": {"a": 3.992, "b": 6.274, "c": 11.999}, "sites": [["Li", "2a", 0, 0, 0], ["Li", "4d", 0, 0.2836, 0.3874], ["Li", "4d", 0, 0.2986, 0.6194], ["N", "2b", 0, 0.5, 0.5007], ["I", "2b", 0, 0.5, 0.1697], ["Br", "2b", 0, 0.5, 0.8265]], "relaxed_in": "r²SCAN", "starting_structure": "a calculated one from the Open Quantum Materials Database"}, "values": {"band_gap_eV": 3.38, "gap_type": "indirect", "valence_top_at": "near k = (0.48, 0, 0)", "conduction_bottom_at": "Γ", "least_direct_gap_eV": 3.55, "least_direct_gap_at": "Γ", "band_gap_with_spin_orbit_eV": 3.38, "least_direct_gap_with_spin_orbit_eV": 3.54}, "ground_state": {"method": "r²SCAN", "program": "dft", "energy_above_hull_meV_per_atom": 8, "band_gap_eV": 2.81, "band_gap_with_spin_orbit_eV": 2.81, "magnetic_order": "none"}, "run_times": {"this_property": ["HSE06 single point with band energies, 2 runs (8 atoms): 7 s (36 k-points, bands at 1 k-point) and 12 s (72 k-points, bands at 2 k-points) on 16 vCPUs (Intel Xeon).", "HSE06+SOC single point with band energies (8 atoms, 36 k-points, bands at 1 k-point): 35 s on 16 vCPUs (Intel Xeon).", "Together these used 14 vCPU-minutes."]}}